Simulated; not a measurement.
{"formula": "Ho2Ti2O7", "space_group": "Fd-3m", "property": "lattice thermal conductivity", "of": {"temperature_K": 300}, "method": {"name": "the phonons' Boltzmann equation with three-phonon, four-phonon and isotope scattering, and wave-like tunnelling between branches, on forces from r²SCAN", "program": "Our DFT code, phono3py 4.13 and FourPhonon 1.3, with our own scripts for the force constants", "known_error": "In our tests near 300 K, some in PBEsol, crystals that were too anharmonic for this method or had imaginary modes came out at 0.3 to 4 times the measured value."}, "notes": ["The crystal is taken as perfectly ordered, and any mixing of its elements on one kind of site, as in a solid solution, would usually lower the conductivity, and greatly if their masses differ widely.", "Wavevectors q are in the reciprocal axes of the conventional cell.", "Our tests of these vibrations against measurement had no crystal with a partly filled 4f shell in the core.", "The remaining notes are on the crystal's structure and ground state.", "A real form can lie above another if it is made at high pressure or temperature. DFT can also misrank two forms, as r²SCAN puts rutile above anatase, and hcp Co above bcc.", "Ho is calculated as trivalent, with its 4f electrons held in the core, so their moment and levels are left out. Its PAW file is pslibrary's, regenerated with an added f projector that was set by agreement with VASP.", "The gap in r²SCAN is usually too narrow, but the 4f levels that are left out, above all Pr's and Tb's, can really lie inside a wide gap, and make the real one narrower still."], "caution": "Some of these results are doubtful; see the notes after them.", "values": {"conductivity_W_per_m_K": null}, "structure": {"origin_choice": 2, "cell": {"a": 10.054}, "sites": [["Ho", "16c", 0, 0, 0], ["Ti", "16d", 0.5, 0.5, 0.5], ["O", "8a", 0.125, 0.125, 0.125], ["O", "48f", 0.4192, 0.125, 0.125]], "relaxed_in": "r²SCAN", "starting_structure": "a calculated one from the Materials Project"}, "ground_state": {"method": "r²SCAN", "program": "our DFT code", "energy_above_hull_meV_per_atom": 14, "magnetic_order_without_4f_moments": "none"}, "notes_on_the_results": {"notes": ["The conductivity isn't settled, since at 300 K the calculated widths of its phonons are on average 21.8% of their frequencies, counting none as over 100%, and we trust this perturbation theory only up to 8%. Without four-phonon scattering, whose calculated rates are unsure once they are so high, the mean width would be 13.9%. The fitted force constants give no imaginary phonon.", "The solution itself came to 1.77 W/(m K), as a mean over directions. That and the figures below may be far off, and count as no values. In our tests, crystals that were too anharmonic mostly came out at 0.4 to 0.9 times their measured conductivities, but CuI at 4 times. The force constants were fitted to the forces in 32 randomly displaced supercells, with Born charges found by perturbation theory in our DFT code with r²SCAN.", "The heat capacity is 2.79 MJ/(m³ K). In displacements as large as classical thermal motion's, the cubic forces are 13% of the harmonic ones. The strongest bonds set that figure, which says little of a loosely held atom. Over all the modes, most of which carry little heat, the phonons' widths are on average 21.8% of their frequencies, and would be 13.9% without four-phonon scattering. Four-phonon collisions make 23% of the scattering of those that carry the heat.", "Half of the heat is carried by phonons below 128 cm⁻¹, and nine tenths below 431, in a spectrum that reaches 814. Half is carried by free paths of over 0.65 nm, in modes that hold 4.8% of the heat capacity. Half is carried by phonons that are faster than 2.9 km/s, and half by those that live longer than 0.18 ps. These medians follow whichever modes still carry the heat, so more scattering can raise them.", "By frequency, 21% of the heat is carried below 100 cm⁻¹, and from there, in steps of 50 cm⁻¹, the shares are 32, 13, 6, 4, 5, 5, 5 and 4%, with 4% above 500. By branch, counted from the lowest at each wavevector, the first 6 carry 1, 1, 2, 5, 5 and 5%, and the other 60 together 81%.", "These are the 8 modes with the largest shares of the heat on this mesh of 343 wavevectors, each with its number of equivalent wavevectors, its frequency, speed and lifetime, and their joint share: branch 6 at q = (1/7, 1/7, 1/7), ×8, 52 cm⁻¹, 5.0 km/s, 0.96 ps, 3.7%; branch 12 at q = (3/7, 3/7, 1/7), ×24, 120 cm⁻¹, 7.1 km/s, 0.24 ps, 3.3%; branch 13 at q = (4/7, 4/7, 2/7), ×24, 126 cm⁻¹, 5.9 km/s, 0.24 ps, 2.3%; branch 13 at q = (4/7, 2/7, 2/7), ×24, 124 cm⁻¹, 5.5 km/s, 0.26 ps, 2.1%; branch 12 at q = (5/7, 1/7, 1/7), ×24, 124 cm⁻¹, 4.7 km/s, 0.28 ps, 1.6%; branch 12 at q = (4/7, 4/7, 2/7), ×24, 121 cm⁻¹, 6.3 km/s, 0.15 ps, 1.6%; branch 11 at q = (6/7, 4/7, 0), ×24, 124 cm⁻¹, 5.4 km/s, 0.20 ps, 1.6%; branch 14 at q = (3/7, 1/7, 1/7), ×24, 123 cm⁻¹, 4.7 km/s, 0.22 ps, 1.6%. The modes nearest Γ also stand for the longer waves that the mesh misses, so their shares, and those of the lowest frequencies, depend on the mesh. The four-phonon rates are sampled at random, so the lifetime and share of a mode that is scattered mostly that way can be far off.", "It would be 12% higher without four-phonon scattering, the same with one isotope of each element, and the same by relaxation times. Tunnelling between modes gives 74% of it, or 1.3 W/(m K), which is left out of the shares of the heat above. In grains of 100 nm, whose walls scatter every phonon, it is 1.76 W/(m K), or 99% as much. That includes 1.3 W/(m K) of tunnelling, which was calculated again with the walls' scattering added to the modes' widths. Of the heat in those grains, tunnelling aside, half is carried below 128 cm⁻¹ and nine tenths below 432, and the lowest three branches carry 3%. Tunnelling isn't calculated again for the mean values without four-phonon scattering and with one isotope of each element, but is held at 1.3 W/(m K).", "By the fitted force constants, the lowest optical mode at Γ is 23 cm⁻¹, with 97% of its kinetic energy on Ho; and the lowest mode of the waves that double the cell, at L, is 25 cm⁻¹, moving the atoms mostly across the wavevector, with 100% of its kinetic energy on Ho. Under 40 cm⁻¹ the fit can be off by tens of cm⁻¹, and can hide a weak instability. A mode can be low because its atoms are heavy, so these shares needn't show which atom is held most loosely.", "At 300 K its phonons are strongly damped. Heat then also shifts their frequencies, which is left out, and can change the value by a third or more. The 4f levels of Ho, which scatter phonons and hold heat in a real crystal, are left out.", "A separate calculation of its harmonic spectrum, by frozen waves, found no imaginary mode at its own wavevectors.", "The remaining notes are on the crystal's structure and ground state.", "The crystal lies 14 meV per atom above another structure of this formula, one from the Materials Project in space group P2_1."]}, "run_times": {"this_property": ["Drawing of randomly displaced supercells: 1 s on 4 vCPUs (AMD EPYC).", "Our DFT code, r²SCAN single point, 24 runs: from 7 s (88 atoms, 4 k-points) to 29 s (110 atoms, 2×2×2 k-mesh) on 16 vCPUs, summing to 6.2 min.", "Our DFT code, r²SCAN single point, 12 runs: from 19 s (88 atoms, 2 k-points) to 26 s (66 atoms, 4 k-points) on 4 vCPUs (AMD EPYC), summing to 4.8 min.", "Our DFT code, r²SCAN DFPT permittivity and Born charges with their ground state (22 atoms, 4×4×4 k-mesh, 6×6×6 k-mesh for the field's response in a reduced basis): 1.8 min on 16 vCPUs (AMD EPYC).", "phono3py and FourPhonon, phonon Boltzmann transport with three-phonon scattering and randomly sampled four-phonon processes, after a fit of force constants to given forces (22 atoms, 343 three-phonon q-points): 1.8 min on 16 vCPUs (AMD EPYC).", "Together these used 2.9 vCPU-hours."]}}